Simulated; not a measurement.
{"formula": "YBO2Se", "space_group": "Cmc2_1", "property": "electronic permittivity and Born charges", "method": {"name": "HSE06 perturbation theory, with the ions held, on the structure from r²SCAN", "program": "dft", "known_error": "In our tests of HSE06 on 19 crystals without moments, the electronic permittivity was typically 2% from the measured one, and at worst 35% too low."}, "notes": ["Those differ slightly, which adds to the error of any difference between the runs, and can by itself fail a check.", "The indices and the reflectance, at normal incidence, hold well below the gap and above the vibrations, and the polarisability is by Clausius and Mossotti's relation. A single permittivity is a mean over directions, and the single index and the reflectance follow from the mean electronic permittivity. The principal indices are listed lowest first, and the birefringence is their spread.", "Tensors have x along a and y in the plane of a and b, and a Born tensor is that of the atom at its site's listed position, with a row for each direction of the field. An element's sites are numbered in the structure's order.", "The structure's stability wasn't tested in HSE06.", "The remaining notes are on the crystal's structure and ground state.", "The gap in r²SCAN is typically 20 to 30% too narrow, by our tests."], "caution": "Some of these results are doubtful; see the notes after them.", "structure": {"cell": {"a": 5.635, "b": 16.49, "c": 4.18}, "sites": [["Y", "4a", 0, 0.1805, 0], ["B", "4a", 0, 0.0403, 0.4118], ["O", "4a", 0, 0.0315, 0.0808], ["O", "4a", 0, 0.116, 0.5155], ["Se", "4a", 0, 0.31, 0.5076]], "relaxed_in": "r²SCAN", "starting_structure": "a calculated one from the Open Quantum Materials Database"}, "values": {"electronic_permittivity": 3.8, "refractive_index": 1.95, "principal_refractive_indices": [1.775, 1.933, 2.122], "birefringence": 0.347, "reflectance_below_the_gap": 0.104, "electronic_polarisability_Å3_per_formula_unit": 11.2, "electronic_permittivity_tensor": [[4.5, 0, 0], [0, 3.15, 0], [0, 0, 3.74]], "born_charges_e": [{"site": "Y", "mean": 3.71, "tensor": [[4.51, 0, 0], [0, 2.82, 0.04], [0, -0.03, 3.82]]}, {"site": "B", "mean": 2.46, "tensor": [[0.75, 0, 0], [0, 3.93, 0.1], [0, -0.2, 2.7]]}, {"site": "O1", "mean": -1.87, "tensor": [[-0.57, 0, 0], [0, -2.75, -0.83], [0, -0.63, -2.3]]}, {"site": "O2", "mean": -2.12, "tensor": [[-1.05, 0, 0], [0, -2.91, -0.46], [0, -0.32, -2.4]]}, {"site": "Se", "mean": -2.18, "tensor": [[-3.64, 0, 0], [0, -1.09, 0.02], [0, 0.01, -1.82]]}]}, "ground_state": {"method": "r²SCAN", "program": "dft", "energy_above_hull_meV_per_atom": 0, "magnetic_order": "none"}, "notes_on_the_results": {"notes": ["The field's k-mesh was a little too coarse. So HSE06's response is corrected by two thirds of the change that r²SCAN shows from that mesh to a converged one, since HSE06's electronic permittivity changed by about that share in our tests. Uncorrected, the mean electronic permittivity is 3.78."]}, "run_times": {"this_property": ["HSE06 single point (10 atoms, 12 k-points): 10 s on 16 vCPUs (AMD EPYC).", "HSE06 DFPT permittivity and Born charges with their ground state, 2 runs (10 atoms): 3.4 min (12 k-points) and 19 min (48 k-points) on 16 vCPUs (AMD EPYC).", "r²SCAN DFPT permittivity and Born charges with their ground state (10 atoms, 48 k-points): 42 s on 16 vCPUs (AMD EPYC).", "r²SCAN DFPT permittivity and Born charges with their ground state (10 atoms, 48 k-points, further k-points of its own for the field's response): 17 s on 16 vCPUs (AMD EPYC).", "Together these used 6.4 vCPU-hours."]}}